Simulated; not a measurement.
{"formula": "CsMgI3", "space_group": "P6_3/mmc", "property": "electric field gradients and quadrupole couplings", "method": {"name": "r²SCAN+rVV10", "program": "dft", "known_error": "In our tests on 74 crystals, 83 quadrupole couplings of various elements lay typically 10% from the measured ones, and within 25% four times in five, though small ones can be far off."}, "notes": ["The gradients are for atoms at rest. Vzz is the tensor's principal value of largest size. A coupling is the size of eQVzz/h, for the isotope's tabulated quadrupole moment Q (Stone, IAEA, INDC(NDS)-0833, 2021).", "Spin–orbit coupling is left out, which can move the gradients at and beside I. In our tests it moved some heavy elements' by next to nothing, and Bi's in Bi₂Se₃ by over half.", "The remaining notes are on the crystal's structure and ground state.", "The gap of a halide in r²SCAN+rVV10 is typically 25 to 35% too narrow, by our tests."], "caution": "The crystal's structure or ground state is in some doubt; see the notes after the results.", "structure": {"cell": {"a": 8.164, "c": 6.942}, "sites": [["Cs", "2c", "1/3", "2/3", 0.25], ["Mg", "2a", 0, 0, 0], ["I", "6h", 0.8347, 0.6694, 0.25]], "relaxed_in": "r²SCAN+rVV10", "starting_structure": "a calculated one from the Materials Project"}, "values": {"sites": {"Cs": {"Vzz_1e21_V_per_m2": 2.57, "asymmetry": 0.0, "isotope": "133Cs", "quadrupole_coupling_size_MHz": 0.213, "highest_NQR_line_MHz": 0.046}, "Mg": {"Vzz_1e21_V_per_m2": -0.083, "asymmetry": 0.0, "isotope": "25Mg", "quadrupole_coupling_size_MHz": 0.398, "highest_NQR_line_MHz": 0.119}, "I": {"Vzz_1e21_V_per_m2": -15.9, "asymmetry": 0.48, "Vzz_axis": "at right angles to c", "isotope": "127I", "quadrupole_coupling_size_MHz": 265, "highest_NQR_line_MHz": 76.3}}}, "ground_state": {"method": "r²SCAN+rVV10", "program": "dft", "energy_above_hull_meV_per_atom": 0, "magnetic_order": "none"}, "notes_on_the_results": {"notes": ["By Löwdin's projections, I's p orbital along the axis of Vzz holds 1.88 electrons, and the two across it 1.84 each on average. These counts move charge from anions to cations, so they compare only between sites with like neighbours, and to about 0.03 electron. In our tests an imbalance of under 0.2 electron followed the gradient poorly.", "The remaining notes are on the crystal's structure and ground state.", "Learned potentials relaxed some other structures of this formula and put them higher, and DFT didn't calculate them, so one may still be lower."]}, "run_times": {"this_property": ["r²SCAN+rVV10 single point with electric field gradients (10 atoms, 150 k-points): 33 s on 4 vCPUs (Intel Xeon).", "r²SCAN+rVV10 single point (10 atoms, 150 k-points): 30 s on 4 vCPUs (AMD EPYC).", "Together these used 4.2 vCPU-minutes."]}}